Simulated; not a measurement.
{"subject": "Diffusion of H along the Σ7 (321)[-111] symmetric tilt boundary of W (bcc)", "series": ["Solutes and the host's own atoms diffusing along the Σ7 (321)[-111] symmetric tilt boundary of W (bcc), in which the moving element changes", "Diffusion of H along grain boundaries of W (bcc), in which the boundary changes", "Diffusion of H along the Σ7 (321)[-111] symmetric tilt boundary of metals, in which the host changes"], "method": "Plane-wave PAW r²SCAN, at a cutoff of 510 eV, with no spin–orbit coupling, zero-point energy, tunnelling or entropy. The periodic cell has 150 sites and one defect, 9.4 Å from its images. Its size is fixed, as are the atoms at its second boundary, 13.0 Å away. The perfect crystal's cell has 128 sites, and meshes that are about as dense. A learned potential proposed the defect's forms and the hops between them, some of several atoms at once, within about 4.5 Å of the boundary. An optimiser of ours then relaxed on r²SCAN's forces the forms that might be lowest, and the forms and saddles of the lowest routes, aiming at 0.03 eV/Å, on 4 k-points and with a Gaussian smearing of 0.25 eV. Those runs had no spin. Hops in which atoms pass from site to site in a ring round the cell were left out. Each relaxed hop was traced from end to end, in steps that move no atom by more than about 0.7 Å, so a short one may have no points but its ends and its top. No frequencies were calculated. Each energy is a single point on 26 k-points, with a search for lower electronic states, extrapolated from a smearing of 0.15 eV. There the program solves a few k-points and interpolates to the rest, and the search's trials take a coarser mesh. The other methods are such single points on r²SCAN's deciding structures, on 26 k-points, scaled to their own volume of W: PBEsol (480 eV, lengths × 0.9952) and RPBE (480 eV, lengths × 1.0091). Lengths, charges and moments are r²SCAN's. A route is a chain of hops that carries H on without end, at least partly along the named direction, and its migration barrier is its highest point over that defect's lowest form. Each activation energy counts from the lowest state in its own cell, so where the boundary binds the mover it can have a higher one than the crystal and still carry more. An activation energy adds the cost of forming that defect from the lowest state of H in the same cell, with the host's atoms taken from or given to the perfect crystal. H was made to travel only as an interstitial.", "known_errors": "In random cases without a gap, a second search, twice as hard and on another potential, changed the easiest direction's value by 0.03 eV on average (2% of the mean value), and by over 0.1 eV in 4 of 32, and the other direction's by 0.02 eV on average (1% of the mean value), and by over 0.1 eV in 3 of 32. In tests, mostly of metals' grain boundaries, a new search in a cell of about twice the area changed the easiest direction's value by 0.15 eV on average (8% of the mean value), and by over 0.1 eV in 7 of 12, and the other direction's by 0.13 eV on average (6% of the mean value), and by over 0.1 eV in 3 of 11. One ordered boundary or interface at 0 K isn't a real one, which is more disordered and has many routes.", "lab_check": "This sort missed its lab check, of activation energies in metals. Differences between guests in one metal were off by 0.41 eV, or 148% of their measured size. Differences between metals' self-diffusion were off by 0.50 eV, or 54% of their measured size. Most guests' measurements are of the triple product, which includes segregation, and were compared with the route's top over the guest in the perfect crystal. The median of three of our higher-energy boundaries stood for a polycrystal. Each was taken in its easiest direction, though a real polycrystal needs the harder ones too.", "clean_boundary": {"method": "r²SCAN", "crystal": "bcc", "sigma": 7, "disorientation_deg": 38.21, "energy_J_m2": 2.531, "excess_volume_A": 0.29, "work_of_separation_J_m2": 5.1, "roomiest_hole_radius_A": 2.1, "roomiest_hole_radius_in_the_bulk_A": 1.77, "repeat_in_coincidence_cells": 1, "found_by": "A search of 3,081 trials on interatomic potentials, ranked by the learned PET-MAD, varied the grains' slide, the boundary's number of atoms and its repeat, at the crystal's composition. r²SCAN relaxed the lowest candidates, and this is the lowest of those that ended soundly, or the simplest that ties with it."}, "in_the_perfect_crystal": [{"defect": "H on a site", "searched": {"PET-MAD": {"starts": 7, "forms": 2}, "r²SCAN": {"forms": 2}}, "forms": [{"form": "A", "H": {"neighbours_A": {"W": [1.87, 2.23, 2.26, 2.26, 2.28]}, "next_atom_beyond_those_A": 3.38, "Voronoi_volume_A3": 13.8, "from_the_nearest_W_site_A": 1.29, "Bader_charge_e": -0.4}, "over_the_lowest_form_eV": {"r²SCAN": 0.0}}], "lowest_form_over_the_lowest_state_of_H_here_eV": {"r²SCAN": 2.3, "PBEsol": 2.12, "RPBE": 2.0}}, {"defect": "H as an interstitial", "searched": {"PET-MAD": {"starts": 18, "forms": 1, "paths": 11}, "r²SCAN": {"forms": 1, "paths": 1}}, "forms": [{"form": "A", "H": {"neighbours_A": {"W": [1.83, 1.83, 1.84, 1.84]}, "next_atom_beyond_those_A": 2.86, "Voronoi_volume_A3": 8.8, "Bader_charge_e": -0.59}, "over_the_lowest_form_eV": {"r²SCAN": 0.0}}], "lowest_form_over_the_lowest_state_of_H_here_eV": {"r²SCAN": 0.0, "PBEsol": 0.0, "RPBE": 0.0}, "main_hops": [{"hop": 1, "between_forms": ["A", "A"], "atoms_that_move_A": [["H", 1.11]], "H_at_the_top": {"neighbours_A": {"W": [1.77, 1.77, 1.79]}, "next_atom_beyond_those_A": 2.31, "Voronoi_volume_A3": 8.9, "Bader_charge_e": -0.57}, "top_over_its_two_ends_eV": {"r²SCAN": [0.22, 0.22]}, "top_over_the_lowest_form_eV": {"r²SCAN": 0.22}}], "lowest_route_in_any_direction": {"hops_in_a_repeat": 4, "repeat_A": 3.17, "highest_hop": 1, "migration_barrier_eV": {"r²SCAN": 0.22, "PBEsol": 0.21, "RPBE": 0.2}}}], "at_the_boundary": [{"defect": "H on a site", "searched": {"PET-MAD": {"starts": 26, "forms": 12}, "r²SCAN": {"forms": 4}}, "forms": [{"form": "A", "H": {"height_A": 1.38, "neighbours_A": {"W": [1.87, 1.92, 1.96]}, "next_atom_beyond_those_A": 2.89, "Voronoi_volume_A3": 14.4, "from_the_nearest_W_site_A": 1.22, "Bader_charge_e": -0.48}, "over_the_lowest_form_eV": {"r²SCAN": 0.0}}], "lowest_form_over_the_lowest_state_of_H_here_eV": {"r²SCAN": 1.85, "PBEsol": 1.82, "RPBE": 1.68}}, {"defect": "H as an interstitial", "searched": {"PET-MAD": {"starts": 130, "forms": 63, "paths": 600}, "r²SCAN": {"forms": 13, "paths": 11, "further_tops_looked_at": 13}}, "forms": [{"form": "A", "H": {"height_A": 0.88, "neighbours_A": {"W": [1.91, 1.99, 2.04, 2.11]}, "next_atom_beyond_those_A": 2.78, "Voronoi_volume_A3": 11.6, "Bader_charge_e": -0.49}, "over_the_lowest_form_eV": {"r²SCAN": 0.0}}, {"form": "B", "H": {"height_A": 0.27, "neighbours_A": {"W": [1.92, 1.96, 2.04, 2.14]}, "next_atom_beyond_those_A": 2.89, "Voronoi_volume_A3": 11.7, "Bader_charge_e": -0.5}, "over_the_lowest_form_eV": {"r²SCAN": 0.0}}, {"form": "C", "H": {"height_A": 0.1, "neighbours_A": {"W": [1.95, 1.99, 2.04]}, "next_atom_beyond_those_A": 2.35, "Voronoi_volume_A3": 11.8, "Bader_charge_e": -0.46}, "over_the_lowest_form_eV": {"r²SCAN": 0.08}}, {"form": "D", "H": {"height_A": 0.56, "neighbours_A": {"W": [1.92, 1.94, 1.96, 1.99]}, "next_atom_beyond_those_A": 2.94, "Voronoi_volume_A3": 11.6, "Bader_charge_e": -0.55}, "over_the_lowest_form_eV": {"r²SCAN": 0.09}}, {"form": "E", "H": {"height_A": 0.73, "neighbours_A": {"W": [1.93, 2.0, 2.01, 2.07, 2.12, 2.46]}, "next_atom_beyond_those_A": 3.07, "Voronoi_volume_A3": 9.2, "Bader_charge_e": -0.49}, "over_the_lowest_form_eV": {"r²SCAN": 0.25}}, {"form": "F", "H": {"height_A": 2.48, "neighbours_A": {"W": [1.89, 1.89, 1.9, 1.91]}, "next_atom_beyond_those_A": 2.53, "Voronoi_volume_A3": 9.3, "Bader_charge_e": -0.55}, "over_the_lowest_form_eV": {"r²SCAN": 0.65}}, {"form": "G", "H": {"height_A": 2.02, "neighbours_A": {"W": [1.8, 1.81, 1.82, 1.87]}, "next_atom_beyond_those_A": 2.75, "Voronoi_volume_A3": 8.9, "Bader_charge_e": -0.58}, "over_the_lowest_form_eV": {"r²SCAN": 0.89}}, {"form": "H", "H": {"height_A": 3.15, "neighbours_A": {"W": [1.84, 1.84, 1.85, 1.85]}, "next_atom_beyond_those_A": 2.67, "Voronoi_volume_A3": 8.8, "Bader_charge_e": -0.57}, "over_the_lowest_form_eV": {"r²SCAN": 0.9}}, {"form": "I", "H": {"height_A": 4.04, "neighbours_A": {"W": [1.82, 1.83, 1.83, 1.84]}, "next_atom_beyond_those_A": 2.85, "Voronoi_volume_A3": 8.8, "Bader_charge_e": -0.59}, "over_the_lowest_form_eV": {"r²SCAN": 0.96}}, {"form": "J", "H": {"height_A": 3.82, "neighbours_A": {"W": [1.81, 1.81, 1.82, 1.85]}, "next_atom_beyond_those_A": 2.85, "Voronoi_volume_A3": 8.8, "Bader_charge_e": -0.59}, "over_the_lowest_form_eV": {"r²SCAN": 0.97}}], "lowest_form_over_the_lowest_state_of_H_here_eV": {"r²SCAN": 0.0, "PBEsol": 0.0, "RPBE": 0.0}, "main_hops": [{"hop": 1, "between_forms": ["B", "A"], "atoms_that_move_A": [["H", 1.03]], "H_at_the_top": {"height_A": 0.57, "neighbours_A": {"W": [1.87, 1.98, 2.01]}, "next_atom_beyond_those_A": 2.54, "Voronoi_volume_A3": 11.7, "Bader_charge_e": -0.47}, "top_over_its_two_ends_eV": {"r²SCAN": [0.07, 0.07]}, "top_over_the_lowest_form_eV": {"r²SCAN": 0.07}}, {"hop": 2, "between_forms": ["A", "D"], "atoms_that_move_A": [["H", 1.13]], "H_at_the_top": {"height_A": 0.68, "neighbours_A": {"W": [1.86, 1.93, 1.96]}, "next_atom_beyond_those_A": 2.41, "Voronoi_volume_A3": 11.8, "Bader_charge_e": -0.52}, "top_over_its_two_ends_eV": {"r²SCAN": [0.17, 0.08]}, "top_over_the_lowest_form_eV": {"r²SCAN": 0.17}}, {"hop": 3, "between_forms": ["B", "D"], "atoms_that_move_A": [["H", 1.14]], "H_at_the_top": {"height_A": 0.44, "neighbours_A": {"W": [1.88, 1.94, 1.97]}, "next_atom_beyond_those_A": 2.37, "Voronoi_volume_A3": 11.8, "Bader_charge_e": -0.52}, "top_over_its_two_ends_eV": {"r²SCAN": [0.19, 0.1]}, "top_over_the_lowest_form_eV": {"r²SCAN": 0.19}}, {"hop": 4, "between_forms": ["G", "E"], "atoms_that_move_A": [["H", 2.0]], "H_at_the_top": {"height_A": 1.55, "neighbours_A": {"W": [1.73, 1.75, 1.76]}, "next_atom_beyond_those_A": 2.35, "Voronoi_volume_A3": 9.4, "Bader_charge_e": -0.54}, "top_over_its_two_ends_eV": {"r²SCAN": [0.18, 0.82]}, "top_over_the_lowest_form_eV": {"r²SCAN": 1.07}}, {"hop": 5, "between_forms": ["H", "I"], "atoms_that_move_A": [["H", 1.16]], "H_at_the_top": {"height_A": 3.63, "neighbours_A": {"W": [1.77, 1.77, 1.79]}, "next_atom_beyond_those_A": 2.3, "Voronoi_volume_A3": 8.9, "Bader_charge_e": -0.57}, "top_over_its_two_ends_eV": {"r²SCAN": [0.25, 0.19]}, "top_over_the_lowest_form_eV": {"r²SCAN": 1.15}}, {"hop": 6, "between_forms": ["F", "J"], "atoms_that_move_A": [["H", 1.4]], "H_at_the_top": {"height_A": 3.31, "neighbours_A": {"W": [1.74, 1.75, 1.76]}, "next_atom_beyond_those_A": 2.32, "Voronoi_volume_A3": 9.1, "Bader_charge_e": -0.57}, "top_over_its_two_ends_eV": {"r²SCAN": [0.53, 0.21]}, "top_over_the_lowest_form_eV": {"r²SCAN": 1.18}}, {"hop": 7, "between_forms": ["J", "I"], "atoms_that_move_A": [["H", 1.13]], "H_at_the_top": {"height_A": 3.96, "neighbours_A": {"W": [1.75, 1.77, 1.78]}, "next_atom_beyond_those_A": 2.29, "Voronoi_volume_A3": 8.8, "Bader_charge_e": -0.58}, "top_over_its_two_ends_eV": {"r²SCAN": [0.23, 0.24]}, "top_over_the_lowest_form_eV": {"r²SCAN": 1.2}}], "lowest_route_along_[-111]": {"hops_in_a_repeat": 3, "repeat_A": {"[-111]": 2.74, "[1-45]": 0.0}, "highest_hop": 3, "migration_barrier_eV": {"r²SCAN": 0.19, "PBEsol": 0.2, "RPBE": 0.18}}, "lowest_route_along_[1-45]": {"hops_in_a_repeat": 8, "repeat_A": {"[-111]": 0.92, "[1-45]": 6.85}, "highest_hop": 7, "migration_barrier_eV": {"r²SCAN": 1.2, "PBEsol": 1.2, "RPBE": 1.14}}}], "result": {"in the perfect crystal": {"carried_in_r²SCAN_by": "H as an interstitial", "activation_energy_eV": {"r²SCAN": 0.22, "PBEsol": 0.21, "RPBE": 0.2}}, "along [-111]": {"carried_in_r²SCAN_by": "H as an interstitial", "activation_energy_eV": {"r²SCAN": 0.19, "PBEsol": 0.2, "RPBE": 0.18}}, "along [1-45]": {"carried_in_r²SCAN_by": "H as an interstitial", "activation_energy_eV": {"r²SCAN": 1.2, "PBEsol": 1.2, "RPBE": 1.14}}, "segregation_energy_eV_negative_if_bound": {"r²SCAN": -1.01, "PBEsol": -1.02, "RPBE": -0.96}, "easiest_top_over_the_lowest_state_in_the_perfect_crystal_eV": {"r²SCAN": -0.81, "PBEsol": -0.82, "RPBE": -0.77}, "easiest_direction_less_the_perfect_crystal_eV": {"r²SCAN": -0.02, "PBEsol": -0.01, "RPBE": -0.02}, "agreement": "In r²SCAN, PBEsol and RPBE the difference is within 0.05 eV of zero.", "with_the_segregation_energy_counted": {"about": "That difference plus the segregation energy is the change in the activation energy of the flux of H, while it's dilute and in equilibrium with the perfect crystal. A strongly bound one soon fills its sites, and then gains less.", "easiest_direction_less_the_perfect_crystal_eV": {"r²SCAN": -1.03, "PBEsol": -1.03, "RPBE": -0.97}, "agreement": "The methods agree on the sign. In r²SCAN, PBEsol and RPBE that flux has a lower activation energy along the boundary. They span 0.06 eV, or 6% of the largest."}, "log10_rates": {"about": "The common logarithm of (kT/h) exp(−E/kT), per second, with that activation energy as E. The prefactor is assumed, and entropies and correlation are left out, so it may be off by a few powers of ten.", "at_100_C": {"easiest direction": {"r²SCAN": 10.3, "PBEsol": 10.2, "RPBE": 10.5, "spread": 0.3}, "perfect crystal": {"r²SCAN": 9.9, "PBEsol": 10.1, "RPBE": 10.2, "spread": 0.3}}, "at_400_C": {"easiest direction": {"r²SCAN": 11.7, "PBEsol": 11.6, "RPBE": 11.8, "spread": 0.2}, "perfect crystal": {"r²SCAN": 11.5, "PBEsol": 11.6, "RPBE": 11.6, "spread": 0.1}}}}, "structures": {"of": "H as an interstitial, at the boundary, relaxed in r²SCAN", "cell_A": [[7.3185, 6.8458, 0.0], [-6.4037, 6.8458, 0.0], [0.0, 0.0, 25.9923]], "boundary_at_z_A": 13.0, "symbols": "W W W W W W W W W W W W W W W W W W W W W W W W W W W W W W W W W W W W W W W W W W W W W W W W W W W W W W W W W W W W W W W W W W W W W W W W W W W W W W W W W W W W W W W W W W W W W W W W W W W W W W W W W W W W W W W W W W W W W W W W W W W W W W W W W W W W W W W W W W W W W W W W W W W W W W H", "lowest_form_A": [[-3.21, 8.04, 0.61], [-1.44, 10.57, 1.1], [-2.21, 8.12, 24.26], [-2.31, 12.56, 25.34], [0.45, 1.2, 0.61], [2.22, 3.72, 1.1], [1.45, 1.27, 24.26], [1.35, 5.72, 25.34], [-0.47, 8.04, 0.61], [1.3, 10.57, 1.1], [0.53, 8.12, 24.26], [0.43, 12.56, 25.34], [2.28, 8.04, 0.61], [4.05, 10.57, 1.1], [3.28, 8.12, 24.26], [3.18, 12.56, 25.34], [5.02, 8.04, 0.61], [6.79, 10.57, 1.1], [6.02, 8.12, 24.26], [5.92, 12.56, 25.34], [-2.32, 12.93, 2.15], [-2.31, 8.58, 3.02], [-3.24, 10.99, 3.78], [-4.16, 13.44, 4.67], [-1.41, 9.05, 5.52], [-2.32, 11.48, 6.33], [-2.32, 7.1, 7.2], [-3.23, 9.54, 8.07], [-4.15, 11.97, 8.84], [-1.39, 7.6, 9.73], [-2.27, 9.99, 10.7], [-3.28, 12.42, 11.26], [-3.18, 7.98, 12.34], [-2.28, 12.48, 13.6], [-4.04, 9.97, 14.13], [-3.17, 7.6, 15.15], [-3.18, 11.95, 16.02], [-2.25, 9.54, 16.78], [-1.33, 7.09, 17.68], [-4.08, 11.48, 18.52], [-3.16, 9.05, 19.34], [-3.17, 13.44, 20.2], [-2.26, 11.0, 21.08], [-1.33, 8.58, 21.85], [-4.1, 12.94, 22.74], [-3.21, 10.55, 23.71], [1.34, 6.09, 2.15], [1.34, 1.74, 3.02], [0.42, 4.15, 3.78], [-0.5, 6.6, 4.67], [2.25, 2.21, 5.52], [1.34, 4.64, 6.33], [1.34, 0.25, 7.2], [0.43, 2.69, 8.07], [-0.49, 5.12, 8.85], [2.27, 0.75, 9.73], [1.41, 3.15, 10.66], [0.39, 5.59, 11.25], [0.49, 1.12, 12.35], [1.38, 5.64, 13.61], [-0.41, 3.13, 14.17], [0.49, 0.75, 15.15], [0.48, 5.11, 16.02], [1.41, 2.69, 16.79], [2.33, 0.25, 17.68], [-0.42, 4.64, 18.52], [0.49, 2.21, 19.34], [0.49, 6.6, 20.2], [1.4, 4.16, 21.08], [2.33, 1.73, 21.85], [-0.44, 6.1, 22.74], [0.45, 3.7, 23.71], [0.42, 12.93, 2.15], [0.43, 8.58, 3.02], [-0.5, 10.99, 3.78], [-1.42, 13.44, 4.67], [1.33, 9.05, 5.52], [0.42, 11.48, 6.34], [0.42, 7.1, 7.2], [-0.48, 9.54, 8.08], [-1.41, 11.96, 8.85], [1.36, 7.6, 9.73], [0.47, 9.99, 10.71], [-0.53, 12.42, 11.26], [-0.43, 7.98, 12.34], [0.46, 12.48, 13.61], [-1.31, 9.96, 14.11], [-0.42, 7.6, 15.15], [-0.43, 11.95, 16.02], [0.49, 9.54, 16.78], [1.41, 7.09, 17.68], [-1.33, 11.48, 18.52], [-0.42, 9.05, 19.34], [-0.42, 13.44, 20.2], [0.49, 11.0, 21.08], [1.41, 8.58, 21.85], [-1.36, 12.94, 22.74], [-0.47, 10.55, 23.71], [3.16, 12.93, 2.15], [3.18, 8.58, 3.02], [2.25, 10.99, 3.78], [1.33, 13.44, 4.67], [4.08, 9.05, 5.52], [3.16, 11.48, 6.34], [3.17, 7.1, 7.2], [2.26, 9.54, 8.08], [1.34, 11.96, 8.85], [4.1, 7.6, 9.74], [3.21, 9.99, 10.71], [2.21, 12.42, 11.26], [2.31, 7.98, 12.34], [3.2, 12.49, 13.61], [1.43, 9.96, 14.11], [2.32, 7.6, 15.15], [2.31, 11.96, 16.02], [3.24, 9.54, 16.78], [4.16, 7.09, 17.68], [1.41, 11.48, 18.52], [2.33, 9.05, 19.34], [2.32, 13.44, 20.2], [3.23, 11.0, 21.08], [4.16, 8.58, 21.85], [1.39, 12.94, 22.74], [2.28, 10.55, 23.71], [5.91, 12.93, 2.15], [5.92, 8.58, 3.02], [4.99, 10.99, 3.78], [4.07, 13.44, 4.67], [6.82, 9.05, 5.52], [5.91, 11.48, 6.34], [5.91, 7.1, 7.2], [5.0, 9.54, 8.08], [4.08, 11.96, 8.85], [6.84, 7.59, 9.73], [5.94, 10.0, 10.69], [4.96, 12.42, 11.26], [5.04, 7.96, 12.35], [5.96, 12.49, 13.61], [4.17, 9.97, 14.12], [5.06, 7.59, 15.16], [5.05, 11.96, 16.02], [5.98, 9.54, 16.78], [6.9, 7.09, 17.68], [4.15, 11.48, 18.52], [5.07, 9.05, 19.34], [5.06, 13.44, 20.2], [5.97, 11.0, 21.08], [6.9, 8.57, 21.85], [4.13, 12.94, 22.74], [5.02, 10.55, 23.71], [0.07, 2.98, 12.12]], "top_of_the_easiest_route_A": [[-3.21, 8.04, 0.61], [-1.44, 10.57, 1.1], [-2.21, 8.12, 24.26], [-2.31, 12.56, 25.34], [0.45, 1.2, 0.61], [2.22, 3.72, 1.1], [1.45, 1.27, 24.26], [1.35, 5.72, 25.34], [-0.47, 8.04, 0.61], [1.3, 10.57, 1.1], [0.53, 8.12, 24.26], [0.43, 12.56, 25.34], [2.28, 8.04, 0.61], [4.05, 10.57, 1.1], [3.28, 8.12, 24.26], [3.18, 12.56, 25.34], [5.02, 8.04, 0.61], [6.79, 10.57, 1.1], [6.02, 8.12, 24.26], [5.92, 12.56, 25.34], [-2.33, 12.93, 2.15], [-2.32, 8.58, 3.02], [-3.24, 10.99, 3.78], [-4.16, 13.44, 4.67], [-1.41, 9.05, 5.52], [-2.33, 11.48, 6.33], [-2.32, 7.09, 7.2], [-3.23, 9.54, 8.07], [-4.16, 11.96, 8.85], [-1.39, 7.59, 9.73], [-2.28, 10.0, 10.65], [-3.28, 12.42, 11.26], [-3.22, 7.93, 12.33], [-2.28, 12.5, 13.61], [-4.08, 9.97, 14.14], [-3.17, 7.6, 15.16], [-3.18, 11.96, 16.02], [-2.24, 9.54, 16.79], [-1.33, 7.09, 17.68], [-4.08, 11.48, 18.52], [-3.16, 9.06, 19.34], [-3.17, 13.44, 20.2], [-2.26, 11.0, 21.08], [-1.33, 8.58, 21.85], [-4.1, 12.94, 22.74], [-3.21, 10.55, 23.71], [1.33, 6.09, 2.15], [1.34, 1.74, 3.02], [0.42, 4.15, 3.78], [-0.5, 6.6, 4.67], [2.24, 2.2, 5.52], [1.33, 4.64, 6.33], [1.34, 0.25, 7.2], [0.43, 2.69, 8.07], [-0.5, 5.11, 8.85], [2.26, 0.75, 9.73], [1.37, 3.15, 10.7], [0.38, 5.58, 11.26], [0.48, 1.13, 12.34], [1.38, 5.64, 13.61], [-0.39, 3.12, 14.11], [0.49, 0.75, 15.15], [0.48, 5.11, 16.02], [1.41, 2.7, 16.77], [2.33, 0.25, 17.68], [-0.42, 4.64, 18.52], [0.5, 2.21, 19.34], [0.49, 6.6, 20.2], [1.4, 4.16, 21.08], [2.33, 1.73, 21.85], [-0.44, 6.1, 22.74], [0.45, 3.7, 23.71], [0.42, 12.93, 2.15], [0.43, 8.58, 3.02], [-0.5, 10.99, 3.78], [-1.42, 13.44, 4.67], [1.33, 9.05, 5.52], [0.42, 11.48, 6.33], [0.42, 7.1, 7.2], [-0.48, 9.53, 8.07], [-1.41, 11.97, 8.84], [1.36, 7.59, 9.73], [0.48, 9.99, 10.69], [-0.53, 12.42, 11.26], [-0.42, 7.97, 12.34], [0.47, 12.48, 13.6], [-1.29, 9.98, 14.19], [-0.42, 7.6, 15.16], [-0.43, 11.96, 16.03], [0.5, 9.54, 16.79], [1.42, 7.09, 17.68], [-1.33, 11.49, 18.52], [-0.42, 9.06, 19.34], [-0.42, 13.44, 20.2], [0.49, 11.0, 21.08], [1.41, 8.58, 21.85], [-1.35, 12.94, 22.74], [-0.46, 10.55, 23.71], [3.16, 12.93, 2.15], [3.17, 8.58, 3.02], [2.25, 10.99, 3.78], [1.33, 13.44, 4.67], [4.08, 9.05, 5.52], [3.16, 11.48, 6.33], [3.17, 7.1, 7.2], [2.26, 9.53, 8.07], [1.33, 11.96, 8.85], [4.1, 7.6, 9.73], [3.21, 9.99, 10.71], [2.21, 12.42, 11.26], [2.31, 7.98, 12.34], [3.21, 12.48, 13.61], [1.44, 9.96, 14.12], [2.32, 7.6, 15.16], [2.32, 11.96, 16.02], [3.24, 9.54, 16.78], [4.16, 7.1, 17.68], [1.41, 11.49, 18.52], [2.33, 9.06, 19.34], [2.32, 13.44, 20.2], [3.23, 11.0, 21.08], [4.16, 8.58, 21.85], [1.39, 12.94, 22.74], [2.28, 10.55, 23.71], [5.91, 12.93, 2.15], [5.92, 8.58, 3.02], [4.99, 10.99, 3.78], [4.07, 13.44, 4.67], [6.82, 9.05, 5.52], [5.9, 11.48, 6.34], [5.91, 7.1, 7.2], [5.0, 9.53, 8.08], [4.08, 11.96, 8.85], [6.84, 7.59, 9.73], [5.95, 9.99, 10.71], [4.96, 12.42, 11.26], [5.06, 7.97, 12.34], [5.95, 12.49, 13.61], [4.18, 9.96, 14.11], [5.07, 7.6, 15.15], [5.06, 11.96, 16.02], [5.99, 9.54, 16.78], [6.91, 7.1, 17.68], [4.16, 11.48, 18.52], [5.07, 9.06, 19.34], [5.07, 13.44, 20.2], [5.98, 11.0, 21.08], [6.9, 8.58, 21.85], [4.14, 12.94, 22.74], [5.02, 10.55, 23.71], [-2.21, 9.51, 12.55]]}, "run_times": ["search for forms and paths on the learned potential PET-MAD, 15 runs (128 to 151 atoms): 1 to 317 s each on 8 vCPUs (AMD EPYC, AMD EPYC 9755, Intel Xeon).", "search for forms and paths on the learned potential PET-MAD, 2 runs (150 to 151 atoms): 16 to 4,173 s each on 16 vCPUs (AMD EPYC 9755, Intel Xeon 6975P-C).", "force constants on the learned potential PET-MAD, from which DFT's optimiser starts, 11 runs (150 to 151 atoms): 51 to 164 s each on 8 vCPUs (AMD EPYC 9755).", "r²SCAN relaxations of forms, paths and saddles in the DFT code, 16 runs (150 to 151 atoms): 11 to 89 s each on one H100.", "r²SCAN single point, with a search for lower electronic states, in the DFT code, 22 runs (128 to 151 atoms): 36 to 53 s each on one H100.", "PBEsol stresses of the perfect crystal, for its lattice, in the DFT code (1 atoms): 4 s on 16 vCPUs (AMD EPYC).", "PBEsol single point, with a search for lower electronic states, in the DFT code, 8 runs (150 to 151 atoms): 26 to 36 s each on one H100.", "RPBE stresses of the perfect crystal, for its lattice, in the DFT code (1 atoms): 5 s on 16 vCPUs (AMD EPYC).", "RPBE single point, with a search for lower electronic states, in the DFT code, 8 runs (150 to 151 atoms): 27 to 34 s each on one H100.", "r²SCAN relaxations of forms, paths and saddles in the DFT code, 3 runs (128 to 129 atoms): 517 to 1,057 s each on 8 vCPUs (AMD EPYC 9755).", "PBEsol single point, with a search for lower electronic states, in the DFT code, 4 runs (128 to 129 atoms): 151 to 413 s each on 16 vCPUs (Intel Xeon).", "RPBE single point, with a search for lower electronic states, in the DFT code, 4 runs (128 to 129 atoms): 161 to 369 s each on 16 vCPUs (AMD EPYC, Intel Xeon).", "r²SCAN single point, with a search for lower electronic states, in the DFT code (128 atoms): 710 s on 16 vCPUs (Intel Xeon)."]}